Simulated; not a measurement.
{"formula": "Sr2(VO)3(SeO3)5", "space_group": "Pnma", "property": "a calculation that gave no result", "of": "relaxed structure and ground state", "method": {"name": "rVV10", "program": "VASP 6.6.1", "in_general": "The crystal is relaxed with density functional theory in VASP, a plane-wave PAW code, using rVV10, a nonlocal van der Waals functional, with spin. DFT starts from a learned potential's guess (PET-MAD or PET-OMat) where that lies near the starting structure, and from the starting structure too where the guess goes far. A few collinear magnetic orders are tried wherever a moment survives, and the relaxation keeps the starting symmetry unless such an order lowers it. All this is at 0 K, for perfectly ordered crystals, without zero-point energy, spin–orbit coupling or a Hubbard U. VASP gives the energies, forces and stresses, and our own optimiser moves the atoms and the cell, with the stress corrected for the finite cutoff."}, "notes": ["Its times may leave out other runs that it had begun."], "structure": {"relaxed_in": null, "starting_structure": "a measured one from the Crystallography Open Database", "before_relaxation": {"space_group": "Pnma", "cell": {"a": 16.921, "b": 10.644, "c": 9.059}, "sites": [["Sr", "4c", 0.191, 0.25, 0.1143], ["Sr", "4c", 0.2824, 0.25, 0.6449], ["V", "4c", 0.4794, 0.25, 0.5207], ["V", "8d", 0.1593, 0.5076, 0.4694], ["Se", "4c", 0.0628, 0.25, 0.6036], ["Se", "8d", 0.0471, 0.0187, 0.1825], ["Se", "8d", 0.1854, 0.5195, 0.8214], ["O", "4c", 0.044, 0.25, 0.7813], ["O", "4c", 0.4323, 0.25, 0.368], ["O", "8d", 0.0604, 0.1154, 0.0331], ["O", "8d", 0.0889, 0.6065, 0.4646], ["O", "8d", 0.0898, 0.6157, 0.1191], ["O", "8d", 0.1215, 0.0827, 0.2831], ["O", "8d", 0.1302, 0.1305, 0.6005], ["O", "8d", 0.2172, 0.5653, 0.6505], ["O", "8d", 0.2394, 0.6199, 0.9219], ["O", "8d", 0.2482, 0.1059, 0.8604]]}}, "notes_on_the_results": {"notes": ["It was stopped before it finished."]}, "run_times": {"this_calculation": ["The learned potential PET-OMat, first guess at the structure, which DFT may not use (112 atoms): 34 s on 4 vCPUs (AMD EPYC).", "VASP, rVV10 single point, 12 runs (112 atoms): from 28 min (8 k-points, light settings) to 3.2 h (32 k-points, spin-polarised) on 32 vCPUs (AMD EPYC), summing to 15 h.", "The learned potential PET-OMat, finite-difference Hessian to precondition DFT's relaxation, 2 runs (112 atoms): 35 to 46 s each on 4 vCPUs (AMD EPYC).", "VASP, rVV10 relaxation, 2 runs (112 atoms, spin-polarised): 4.6 h (8 k-points, 3 steps) and 7.3 h (4 k-points, 7 steps) on 32 vCPUs (AMD EPYC).", "VASP, rVV10 single point with band energies, unfinished (112 atoms, 18 k-points, spin-polarised): 10 h on 32 vCPUs (AMD EPYC).", "Together these used 1186 vCPU-hours."]}}